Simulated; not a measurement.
{"formula": "Ba2Zn5Si", "space_group": "Cmcm", "property": "optical response and colour of a metal", "method": {"name": "r²SCAN", "program": "dft", "known_error": "In our tests on 21 metals, its reflectance near 633 nm missed the measured one by 4 percentage points in the median, but by 19 to 28 in copper, TiN and AuAl₂, and in an earlier test by 38 in VN."}, "notes": ["The spectrum is that of independent particles, without local fields or spin–orbit coupling. The free electrons' damping isn't calculated, but taken as 0.1 eV. The transitions between bands are smeared by 0.1 eV, and their lifetimes, which would smooth peaks and dips, are left out.", "A reflectance is a flat surface's at normal incidence, and the colour is that of its mirror reflection in daylight. They and ε are means over polarisations. The film is free-standing and has that mean ε, and the sunlight is AM1.5G. The sphere is far smaller than the wavelength, and a value for a range is a mean over photon energy. The dip is the lowest clear local minimum from 390 to 750 nm, and its place is only rough.", "The lowest plasmon is taken as the first energy at which ε₁ rises through zero with an ε₂ under 2, or under 5 if that zero is sharp. The strongest peak of energy loss can lie far higher. Over 8 eV ε₁ often grazes zero, so the plasmon can be many eV wide, and another zero could have counted. Its energy hasn't been tested against measurement."], "values": {"unscreened_plasma_energy_of_free_electrons_eV": 2.39, "least_unscreened_plasma_energy_over_polarisations_eV": 2.1, "polarisation_of_plasmon_and_onset": "along c", "lowest_plasmon_eV": 10.57, "interband_onset_eV": null, "reflectance_percent": {"450 nm": 49, "550 nm": 58, "633 nm": 66, "650 nm": 66}, "permittivity_at_633_nm": {"ε1": -10, "ε2": 20}, "dip_in_reflectance": {"wavelength_nm": 440, "reflectance_percent": 48}, "interband_ε2": {"0.5 eV": 74, "0.75 eV": 44, "1 eV": 38, "1.25 eV": 29, "1.5 eV": 24, "2 eV": 18, "3 eV": 12, "5 eV": 5.1}, "plasmonic_quality_−ε1/ε2_at_633_nm": 0.5, "colour_CIELAB": {"L*": 81, "a*": 4, "b*": 10, "C*": 10}, "sunlight_absorbed_by_an_opaque_piece_percent": 40, "daylight_through_a_10_nm_film_percent": 31, "width_of_hyperbolic_range_eV": 0.0, "absorption_of_a_small_sphere_in_water_um2_per_um3": {"400 to 700 nm": 20, "700 to 1350 nm": 4.9}, "mean_interband_ε2_from_800_to_2500_nm": 38}, "structure": {"cell": {"a": 4.899, "b": 16.753, "c": 9.094}, "sites": [["Ba", "4a", 0, 0, 0], ["Ba", "4c", 0, 0.2114, 0.25], ["Zn", "4c", 0, 0.4149, 0.25], ["Zn", "8f", 0, 0.1861, 0.6087], ["Zn", "8f", 0, 0.3526, 0.5172], ["Si", "4c", 0, 0.5647, 0.25]], "relaxed_in": "r²SCAN", "starting_structure": "a calculated one from the Alexandria database"}, "ground_state": {"method": "r²SCAN", "program": "dft", "energy_above_hull_meV_per_atom": 105, "magnetic_order": "none"}, "notes_on_the_results": {"notes": ["The free electrons' plasma energy is 2.39 eV (2.1 along a, 2.1 along b and 2.9 along c). The plasmon is given for light polarised along c, where the crystal conducts best. That polarisation's ε₁ first rises through zero at 2.63 eV, but with an ε₂ of 8.4 that is too damped to count as a plasmon. The lowest zero that is sharp, or has little loss, is the plasmon at 10.57 eV.", "For light polarised along c, the ε₂ of the transitions between bands is already over 1 at 0.3 eV, the lowest energy that is looked at, so no onset is given. A clear window, in which it stays under 1 just above the plasmon, is looked for only where the plasmon lies under 5 eV.", "At 633 nm, depending on the polarisation, it reflects 61% along a, 68% along b and 69% along c, a contrast of 8 points.", "The absorption of a small sphere of it in water has no strong, clear peak between 0.5 and 5 eV, but rises to 105 μm² per μm³ by 5 eV. The sphere's plasmon needs ε₁ near −3.5 and a small ε₂.", "From 0.48 eV to 1.76 eV, ε₁ is negative for one polarisation and positive for another, and that is the widest of several such stretches. But to count as hyperbolic it has to be larger in size than ε₂ in both, and no such range is 0.05 eV wide. Within that stretch it comes nearest at 1.52 eV, where ε is 7.4 + 24i along a, 0.63 + 25i along b and −12 + 22i along c."]}, "run_times": {"this_property": ["r²SCAN single point with independent-particle optics (16 atoms, 162 k-points, 210 bands, k·p interpolation between the k-points): 4.4 min on 4 vCPUs (Intel Xeon)."]}}